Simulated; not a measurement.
{"formula": "TaPt8", "space_group": "I4/mmm", "property": "relaxed structure and formation energy", "method": {"name": "r²SCAN", "program": "our DFT code", "known_error": "On alloys and other crystals with few anions or none in our tests, it missed measured formation enthalpies by 0.05 eV per atom and volumes by 1.5% on average. Its competing phases and elements may have used one too. Put on one zero, their energies agreed within 0.13 meV per atom in nine of ten, but about one magnetic run in fifty ended in another state."}, "notes": ["A learned potential took the relaxation's first steps, and DFT finished it. No distortion of lower symmetry was looked for, except any that an order of spins or orbitals brings, so the crystal may be unstable against one.", "The values with spin–orbit coupling rest on a further run, with no atom moved. All the others leave it out. In our tests on six compounds, our DFT code and VASP differed by 0.01 eV per atom on average in the coupling's effect on the formation energy.", "The hull is built from a list of measured and predicted phases of these elements, in the same method. Most of those were relaxed by a learned potential and then loosely by DFT, which in a few left the potential's cell as it was.", "In our tests the cohesive energies of 22 transition metals missed by 0.4 eV per atom on average, and a compound carries its elements' errors in proportion.", "The states at the Fermi level are averaged over about 0.1 eV.", "A label such as Pt1 counts that element's sites, in the structure's order.", "The formation energy is relative to bcc Ta and fcc Pt.", "Our list of phases has no other structure of this formula, so none was compared."], "structure": {"cell": {"a": 8.404, "c": 3.928}, "sites": [["Ta", "2a", 0, 0, 0], ["Pt", "8h", 0.3379, 0.3379, 0], ["Pt", "8i", 0.3297, 0, 0]], "relaxed_in": "r²SCAN", "before_relaxation": {"source": "a calculated one, made by putting other elements into a structure from the Materials Project or the Crystallography Open Database and relaxing it with the learned potential PET-OMat", "space_group": "I4/mmm", "cell": {"a": 8.44, "c": 3.972}, "sites": [["Ta", "2a", 0, 0, 0], ["Pt", "8h", 0.3379, 0.3379, 0], ["Pt", "8i", 0.3294, 0, 0]]}}, "values": {"formation_energy_eV_per_atom": -0.445, "energy_above_hull_meV_per_atom": 0, "cohesive_energy_eV_per_atom": 6.38, "band_gap_eV": 0.0, "states_at_fermi_level_per_eV_per_atom": 0.86, "unenhanced_sommerfeld_coefficient_mJ_per_K2_per_mol_of_atoms": 2.03, "density_g_per_cm3": 20.85, "volume_Å3_per_atom": 15.41, "magnetic_order": "none", "formation_energy_with_spin_orbit_eV_per_atom": -0.425, "band_gap_with_spin_orbit_eV": 0.0, "states_at_fermi_level_with_spin_orbit_per_eV_per_atom": 0.84, "dimensions_of_bonding": 3, "is_polar": false, "nearest_neighbours_Å": {"Pt–Pt": 2.73, "Ta–Pt": 2.75}, "neighbours": {"Ta": "12 Pt (8 at 2.75 and 4 at 2.77 Å) [cuboctahedron]", "Pt1": "10 Pt at 2.73 to 2.87 Å and 2 Ta at 2.75 Å [cuboctahedron]", "Pt2": "1 Ta at 2.77 Å and 11 Pt at 2.77 to 2.86 Å [cuboctahedron]"}, "shortest_distances_of_other_pairs_Å": {"Ta–Ta": 3.93}, "lowest_mixture_of_other_formulas": [{"formula": "TaPt7", "space_group": "C2/m", "share_of_atoms": 0.889, "formation_energy_eV_per_atom": -0.442, "structure_is_from": "Alexandria"}, {"formula": "Pt", "share_of_atoms": 0.111}], "energy_above_that_mixture_meV_per_atom": -52}, "notes_on_the_results": {"notes": ["The relaxed crystal is itself among the listed phases, one built by analogy with a form of VPt₈.", "No lower state came from starting with parallel or opposed spins."]}, "run_times": {"relaxation_and_ground_state": ["The learned potential PET-MAD, first guess at the structure, which DFT may not use (9 atoms): 13 s on 4 vCPUs (AMD EPYC).", "Our DFT code, r²SCAN single point, 7 runs (9 atoms): from 7 s (320 k-points, light settings) to 13 s (320 k-points, spin-polarised, light settings) on 4 vCPUs (AMD EPYC), summing to 77 s.", "Our DFT code, r²SCAN single point, 5 runs (spin-polarised, light settings): from 11 s to 17 s (both of those: 9 atoms, 320 k-points) on 16 vCPUs, summing to 72 s.", "Our DFT code, r²SCAN relaxation (9 atoms, 320 k-points, 5 steps): 12 s on 4 vCPUs (AMD EPYC).", "Our DFT code, r²SCAN relaxation (9 atoms, 648 k-points, 4 steps): 15 s on 16 vCPUs (AMD EPYC).", "Our DFT code, r²SCAN single point with band energies (9 atoms, 320 k-points, bands at 159 k-points): 7 s on 16 vCPUs (AMD EPYC).", "Our DFT code, r²SCAN single point with density of states (9 atoms, 192 k-points, 1,536-point k-mesh for the density of states): 13 s on 4 vCPUs (AMD EPYC).", "Our DFT code, r²SCAN+SOC single point with density of states (9 atoms, 192 k-points, 1,536-point k-mesh for the density of states): 25 s on 16 vCPUs (Intel Xeon).", "Together these used 39 vCPU-minutes."]}}